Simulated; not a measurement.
{"formula": "Cs2RbMgF5", "space_group": "Immm", "property": "refractive index and optical absorption", "method": {"name": "r²SCAN by independent particles, moved to HSE06's gap, without excitons, local fields, phonons or spin–orbit coupling", "program": "dft", "known_error": "In our tests on 54 crystals with direct gaps over 1.2 eV, it missed the refractive index measured below the gap by 3% on average, while Abbe numbers were about a quarter too high, and absorption near the edge was often only half the measured."}, "notes": ["The onsets rest on HSE06's gap, which is too narrow in such halides, and leave out excitons, which lower a real edge and so take back part of that error. In our tests on five, that gap lay from 1.5 eV under the measured edge of absorption to 0.3 above it.", "The remaining notes are on the crystal's structure and ground state.", "The gap of a halide in r²SCAN is typically 25 to 35% too narrow, by our tests."], "structure": {"cell": {"a": 4.072, "b": 6.352, "c": 13.598}, "sites": [["Cs", "4i", 0, 0, 0.2832], ["Rb", "2b", 0, 0.5, 0.5], ["Mg", "2d", 0.5, 0, 0.5], ["F", "2c", 0.5, 0.5, 0], ["F", "8l", 0, 0.2751, 0.1048]], "relaxed_in": "r²SCAN", "starting_structure": "a calculated one from the Alexandria database"}, "values": {"refractive_index_at_long_wavelengths": 1.5, "electronic_permittivity": 2.25, "refractive_index_at_589_nm": 1.51, "refractive_index_at_589_nm_by_polarisation": {"along a": 1.52, "along b": 1.5, "along c": 1.5}, "birefringence_at_long_wavelengths": 0.011, "birefringence_at_589_nm": 0.012, "abbe_number": 85, "onset_of_direct_absorption_at_1_per_μm_eV": 7.85, "onset_above_band_gap_eV": 0.19, "onset_of_direct_absorption_at_10_per_μm_eV": 8.53, "direct_absorption_at_589_nm_per_μm": 0, "efficiency_of_an_ideal_solar_cell_0.5_μm_thick_by_direct_absorption_percent": 0.0}, "ground_state": {"method": "r²SCAN", "program": "dft", "energy_above_hull_meV_per_atom": 35, "magnetic_order": "none"}, "notes_on_the_results": {"notes": ["Every transition is moved up by 1.17 eV, which makes the least direct gap 7.66 eV, as in HSE06. That is also its band gap.", "The transition across r²SCAN's least direct gap, at Γ, is forbidden or nearly so: its Kane energy 2|p|²/m is under 0.01 eV. The first transition at that point whose mean Kane energy is 1 eV or more lies 0.07 eV higher.", "Some polarisation reaches 1 per μm at 7.75 eV, and at 7.96 eV all of them do, a spread of 0.21 eV. By axis, it is first reached at 7.96 eV along a, 7.87 eV along b and 7.75 eV along c.", "Up to 15 eV, the mean ε₂, smoothed by 0.1 eV, has peaks of 0.80 at 9.2 eV, 1.9 at 11.7 eV and 3.3 at 13.9 eV."]}, "run_times": {"this_property": ["HSE06 single point with band energies (9 atoms, 36 k-points, bands at 5 k-points): 14 s on 16 vCPUs (Intel Xeon).", "r²SCAN single point with independent-particle optics (9 atoms, 96 k-points, 48-point k-mesh for the optics, 74 bands, k·p interpolation between the k-points): 72 s on 4 vCPUs (Intel Xeon).", "r²SCAN single point with independent-particle optics (9 atoms, 96 k-points, 1 k-point for the optics, 23 empty bands): 13 s on 4 vCPUs (Intel Xeon).", "Together these used 9.4 vCPU-minutes."]}}